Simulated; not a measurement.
{"formula": "Sr2CoN2", "space_group": "I4/mmm", "property": "lattice thermal conductivity", "of": {"temperature_K": 300}, "method": {"name": "the phonons' Boltzmann equation with three-phonon, four-phonon and isotope scattering but none by spins, and wave-like tunnelling between branches, on forces from r²SCAN", "program": "The DFT code, phono3py 4.13 and FourPhonon 1.3, with our own scripts for the force constants", "known_error": "In our test of r²SCAN near 300 K on 44 crystals that are bonded in three dimensions, it lay typically 13% above single crystals' measured values and 50% above polycrystals', and one in ten was off by a factor of 2. None of those was a metal or a magnet, or held hydrogen."}, "notes": ["The crystal is taken as perfectly ordered, and any mixing of its elements on one kind of site, as in a solid solution, would usually lower the conductivity, and greatly if their masses differ widely.", "The conductivity is a mean over directions, for the perfect lattice as it is at 0 K, whether or not that survives to this temperature.", "The force constants were fitted to the forces in 60 randomly displaced supercells, with Born charges found by perturbation theory with PBEsol+U, on the crystal as relaxed in that, with a U of 3.32 eV on Co.", "The strongest bonds set the cubic forces' share, which says little of a loosely held atom.", "The carriers' medians are weighted by the heat that each mode carries, and that of the free path needn't be the product of the other two. These medians follow whichever modes still carry the heat, so more scattering can raise them.", "Branches are counted from the lowest at each wavevector.", "The phonons' mesh has 2,890 wavevectors, and a listed mode's share of the heat is that of all its equivalent wavevectors together. The modes nearest Γ also stand for the longer waves that the mesh misses, so their shares, and those of the lowest frequencies, depend on the mesh.", "Tunnelling between branches is in the conductivity, and is left out of the shares of the heat and of the medians.", "The heat capacity and the diffusivity too are the vibrations' alone.", "Wavevectors q are in the reciprocal axes of the conventional cell.", "The remaining notes are on the crystal's structure and ground state.", "r²SCAN can choose the wrong magnetic order, or give one to a crystal that really has none."], "caution": "The crystal's structure or ground state is in some doubt; see the notes after the results.", "values": {"conductivity_W_per_m_K": 7.7, "conductivity_by_axis_W_per_m_K": {"a": 6.7, "b": 6.7, "c": 9.8}, "isotopically_pure_conductivity_W_per_m_K": 7.8, "conductivity_in_100_nm_grains_W_per_m_K": 5.6, "conductivity_by_axis_within_one_100_nm_grain_W_per_m_K": {"a": 4.9, "b": 4.9, "c": 7.0}, "frequency_below_which_heat_is_carried_in_100_nm_grains_cm-1": {"50%": 97, "90%": 176}, "percent_of_heat_by_the_lowest_three_branches_in_100_nm_grains": 64, "lattice_thermal_diffusivity_mm2_per_s": 4.0, "isochoric_heat_capacity_MJ_per_m3_K": 1.92, "heat_carriers": {"median_free_path_nm": 23, "median_speed_km_per_s": 2.5, "median_lifetime_ps": 9.5, "percent_of_heat_capacity_that_carries_half_the_heat": 3.7}, "frequency_below_which_heat_is_carried_cm-1": {"50%": 88, "90%": 151}, "percent_of_heat_by_frequency_cm-1": {"0 to 50": 27, "50 to 100": 35, "100 to 150": 28, "150 to 200": 4, "200 to 250": 0, "250 to 300": 1, "over 300": 4}, "percent_of_heat_by_branch": {"1": 28, "2": 20, "3": 24, "4": 7, "5": 9, "6": 4, "7 to 15": 9}, "modes_that_carry_the_most_heat": [{"branch": 3, "at": "q = (1/17, 0, 1/5)", "equivalent_wavevectors": 8, "frequency_cm-1": 39, "speed_km_per_s": 5.5, "lifetime_ps": 30, "percent_of_heat": 2.4}, {"branch": 3, "at": "q = (1/17, 0, 0)", "equivalent_wavevectors": 4, "frequency_cm-1": 25, "speed_km_per_s": 4.9, "lifetime_ps": 65, "percent_of_heat": 2.4}, {"branch": 1, "at": "q = (1/17, 0, 0)", "equivalent_wavevectors": 4, "frequency_cm-1": 13, "speed_km_per_s": 2.6, "lifetime_ps": 210, "percent_of_heat": 2.1}, {"branch": 1, "at": "q = (1/17, 1/17, 1/5)", "equivalent_wavevectors": 8, "frequency_cm-1": 25, "speed_km_per_s": 2.8, "lifetime_ps": 66, "percent_of_heat": 1.2}, {"branch": 2, "at": "q = (0, 0, 1/5)", "equivalent_wavevectors": 2, "frequency_cm-1": 14, "speed_km_per_s": 2.6, "lifetime_ps": 210, "percent_of_heat": 1.1}, {"branch": 1, "at": "q = (0, 0, 1/5)", "equivalent_wavevectors": 2, "frequency_cm-1": 14, "speed_km_per_s": 2.6, "lifetime_ps": 210, "percent_of_heat": 1.1}, {"branch": 3, "at": "q = (1/17, 1/17, 1/5)", "equivalent_wavevectors": 8, "frequency_cm-1": 47, "speed_km_per_s": 5.1, "lifetime_ps": 19, "percent_of_heat": 1.1}, {"branch": 2, "at": "q = (1/17, 0, 1/5)", "equivalent_wavevectors": 8, "frequency_cm-1": 24, "speed_km_per_s": 3.2, "lifetime_ps": 36, "percent_of_heat": 1.0}], "heat_capacity_weighted_anharmonic_linewidth_percent_of_frequency": 1.8, "cubic_forces_at_classical_thermal_displacements_percent_of_harmonic": 19, "four_phonon_percent_of_heat_carrying_phonons_scattering": 10, "tunnelling_percent_of_conductivity": 3}, "structure": {"cell": {"a": 3.829, "c": 12.648}, "sites": [["Sr", "4e", 0, 0, 0.3484], ["Co", "2a", 0, 0, 0], ["N", "4e", 0, 0, 0.1402]], "relaxed_in": "r²SCAN", "starting_structure": "a calculated one from the Materials Project"}, "ground_state": {"method": "r²SCAN", "program": "dft", "energy_above_hull_meV_per_atom": 0, "magnetic_order": "antiferromagnetic"}, "notes_on_the_results": {"notes": ["The forces are those of the antiferromagnetic state that was calculated, at 0 K. Its spins then have less symmetry than the crystal, so the fit averages the force constants over their domains, and misses the harmonic forces by 1.7%. Heat that the spins carry is left out, and so is their scattering of phonons. That scattering would lower the lattice's part, above all where the spins are disordered. In our test at 300 K, MnF₂, MnO and MnTe, and NiO and Fe₂O₃ with a U, came out at 0.7 to 1.4 times their measured conductivities, but Cr₂O₃ at 3.4 times.", "The conductivity would be 57% higher without four-phonon scattering, and 1% lower in the relaxation-time approximation. The rise without four-phonon scattering is more than those collisions' share suggests, partly since it rests on modes with little other scattering, which are sampled coarsely.", "Our own correction for the longest sound waves, which phono3py's mesh samples poorly, gives 7% of the conductivity.", "The grains' walls are taken to scatter every phonon. The conductivity in grains includes 0.20 W/(m K) of tunnelling, which was calculated again with the walls' scattering added to the modes' widths. The values by axis within one grain include tunnelling.", "By the fitted force constants, the lowest optical mode at Γ is 113 cm⁻¹, moving the atoms mostly perpendicular to c, with 95% of its kinetic energy on Sr; and the lowest mode of the waves that double the cell, at the zone-boundary point q = (0, 0, 1), is 62 cm⁻¹, moving the atoms mostly perpendicular to c, with 89% of its kinetic energy on Sr and 11% on N. A mode can be low because its atoms are heavy, so these shares needn't show which atom is held most loosely.", "A separate calculation of its harmonic spectrum, by frozen waves, found no imaginary mode at its own wavevectors.", "The remaining notes are on the crystal's structure and ground state.", "Without a U, the gap in r²SCAN of a compound with moments on an open d shell can be several times too narrow."]}, "run_times": {"this_property": ["Drawing of randomly displaced supercells: 1 s on 4 vCPUs (AMD EPYC).", "r²SCAN single point, 62 runs (spin-polarised): from 22 s (30 atoms, 12 k-points) to 2.0 min (50 atoms, 18 k-points) on 16 vCPUs, summing to 45 min.", "r²SCAN single point, 4 runs (30 atoms, 2×2×2 k-mesh, spin-polarised): 46 to 71 s each on 4 vCPUs (AMD EPYC), summing to 4.0 min.", "PBEsol+U single point, 5 runs (10 atoms, spin-polarised): from 6 s (60 k-points) to 16 s (225 k-points) on 4 vCPUs (AMD EPYC), summing to 44 s.", "PBEsol+U search for the lowest filling of the orbitals, 2 runs (10 atoms, 16 k-points, spin-polarised, light settings): 3 to 10 s each on 4 vCPUs (AMD EPYC).", "PBEsol+U relaxation (10 atoms, 60 k-points, spin-polarised, 5 steps): 16 s on 4 vCPUs (AMD EPYC).", "PBEsol+U single point with band energies (10 atoms, 225 k-points, bands at 87 k-points, spin-polarised): 12 s on 16 vCPUs (AMD EPYC).", "PBEsol+U single point with band energies (10 atoms, 225 k-points, bands at 5 k-points, spin-polarised): 14 s on 4 vCPUs (AMD EPYC).", "PBEsol+U DFPT permittivity and Born charges with their ground state (10 atoms, 135 k-points, 240-point k-mesh for the field's response in a reduced basis, 1,440-point k-mesh for the sum of the electric susceptibility, spin-polarised): 3.2 min on 16 vCPUs (AMD EPYC).", "phono3py and FourPhonon, phonon Boltzmann transport with three-phonon scattering and randomly sampled four-phonon processes, after a fit of force constants to given forces (5 atoms, 2,890 three-phonon q-points): 1.9 min on 16 vCPUs (Intel Xeon).", "Together these used 14 vCPU-hours."]}}